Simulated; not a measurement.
{"formula": "NaYTe4O10", "space_group": "P4_2/nbc", "property": "an insulator's quasiparticle gap, as photoemission measures it", "method": {"name": "G₀W₀, starting from the crystal as relaxed in r²SCAN", "program": "dft", "settings": {"start": "r²SCAN"}, "as_run": ["G₀W₀ from r²SCAN, by the DFT code, on the structure that r²SCAN relaxed in the DFT code, with the screening's full dependence on frequency and without spin–orbit coupling or phonons."], "by_quantity": ["band gap, least direct gap: G₀W₀ from r²SCAN"], "in_general": "One step of many-body perturbation theory corrects a starting functional's band edges for screened exchange and correlation. Excitons, phonons and spin–orbit coupling, which usually lower absorption edges, are left out. Started from r²SCAN it averaged 0.1 eV above 24 simple solids' measured gaps, and started from HSE06 0.3, scattering by 0.2. From r²SCAN, shallow filled d levels left gaps too narrow, by 1.4 eV in CuCl and 0.5 in ZnO, probably partly because our basis is incomplete. The DFT code calculates the quasiparticle levels. Our own scripts extrapolate them in plane waves and k-points, interpolate the corrections onto the crystal's denser bands, and for heavy atoms may estimate spin–orbit coupling from its effect in r²SCAN."}, "notes": ["G₀W₀ from r²SCAN, by the DFT code, on the structure that r²SCAN relaxed in the DFT code, with the screening's full dependence on frequency and without spin–orbit coupling or phonons."], "values": {"band_gap_by_G₀W₀_from_r²SCAN_in_eV": 5.35, "least_direct_gap_by_G₀W₀_from_r²SCAN_in_eV": 5.35, "excess_of_the_least_direct_gap_over_the_band_gap_by_G₀W₀_from_r²SCAN_in_eV": 0}, "structure": {"origin_choice": 2, "cell": {"a": 8.987, "c": 13.429}, "sites": [["Na", "4c", 0.25, 0.25, 0.25], ["Y", "4a", 0.25, 0.25, 0], ["Te", "16k", 0.0343, 0.5574, 0.1208], ["O", "8j", 0.5473, 0.5473, 0.25], ["O", "16k", 0.0299, 0.1245, 0.9477], ["O", "16k", 0.0936, 0.1695, 0.3716]], "relaxed_in": "r²SCAN", "starting_structure": "a measured one from the Crystallography Open Database"}, "notes_on_the_results": {"notes": ["Band gap by G₀W₀: 5.35 eV, direct, at Γ. Other k-points, in another valley or along a flat band, lie so near an edge in energy that whether the gap is direct is too close to tell. Taken at face value, the valence band is 0.02 eV lower at a point near k = (0.2, 0, 0.5) than at Γ. Here k is in the reciprocal axes of the conventional cell.", "In r²SCAN, G₀W₀'s two edge states lie 3.75 eV apart. With bare exact exchange in place of r²SCAN's exchange and correlation they would lie 11.5 eV apart, so screening takes back 6.1 eV. The quasiparticles' weights Z are 0.78 at the top and 0.83 at the bottom.", "Convergence: 8 k-points, with the screening and the empty bands cut off at 100 eV, give an unconverged 5.06 eV. Extrapolating the mesh, from 4 and 8 points, changes that by −0.01 eV. Extrapolating the basis, by runs with harder PAW files and cutoffs of up to 260 eV on a coarser mesh, and by a remainder that is fitted to higher cutoffs in small cells, changes it by +0.29 eV. The numerical error is about ±0.07 eV, mostly from the basis.", "Spin–orbit coupling narrows r²SCAN's gap by 0.04 eV, and with its effect on each edge G₀W₀ would give about 5.30 eV."], "on_the_method": {"caveats": ["The numerical error is about ±0.07 eV, mostly from the basis."], "uncertainty_of_the_calculation": {"band gap": "0.07 eV"}}}, "run_times": {"this_calculation": ["G₀W₀@r²SCAN quasiparticle energies with their ground state, 4 runs (64 atoms): from 1.7 min (4 k-points, 2,751 bands, 100 eV screening cutoff) to 8.3 min (1 k-point, 10,614 bands, 260 eV screening cutoff) on 60 vCPUs (AMD EPYC), summing to 17 min.", "G₀W₀@r²SCAN quasiparticle energies with their ground state, 2 runs (64 atoms, 1 k-point): 40 s (2,751 bands, 100 eV screening cutoff) and 79 s (2,938 bands, 105 eV screening cutoff) on 16 vCPUs (AMD EPYC).", "r²SCAN single point with band energies (64 atoms, 8 k-points, bands at 1 k-point): 29 s on 4 vCPUs (AMD EPYC).", "r²SCAN single point with band energies (64 atoms, 8 k-points, bands at 2 k-points): 10 s on 16 vCPUs (AMD EPYC).", "r²SCAN+SOC single point with band energies (64 atoms, 8 k-points, with a search for the band edges over many further k-points): 68 s on 16 vCPUs (AMD EPYC).", "Together these used 17 vCPU-hours."]}}